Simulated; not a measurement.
{"formula": "C8H24N4O20P4", "space_group": "P-1", "property": "refractive index and optical absorption", "method": {"name": "r²SCAN+rVV10 by independent particles, moved to HSE06's gap, without excitons, local fields, phonons or spin–orbit coupling", "program": "dft", "known_error": "In our tests on three crystals of molecules or rare-gas atoms the refractive index was 6 to 9% too high, partly because their relaxed cells are denser than the measured ones."}, "notes": ["The onsets rest on HSE06's gap, which is too narrow in such crystals, and leave out excitons, which lower a real edge and so take back much of that error, or reverse it. In our two tests, that gap lay 0.3 and 0.4 eV above the measured edge of absorption.", "The remaining notes are on the crystal's structure and ground state.", "In a crystal of molecules, the gap in r²SCAN+rVV10 was typically 35 to 45% narrower than by G₀W₀ in our tests."], "values": {"refractive_index_at_long_wavelengths": 1.55, "electronic_permittivity": 2.41, "refractive_index_at_589_nm": 1.56, "refractive_index_at_589_nm_by_polarisation": {"at 39° from a": 1.54, "at 38° from c": 1.57, "at 50° from b": 1.58}, "birefringence_at_long_wavelengths": 0.034, "birefringence_at_589_nm": 0.035, "abbe_number": 76, "onset_of_direct_absorption_at_1_per_μm_eV": 7.33, "onset_above_band_gap_eV": 0.32, "onset_of_direct_absorption_at_10_per_μm_eV": 8.16, "direct_absorption_at_589_nm_per_μm": 0, "efficiency_of_an_ideal_solar_cell_0.5_μm_thick_by_direct_absorption_percent": 0.0}, "structure": {"cell": {"a": 7.887, "b": 8.287, "c": 9.65, "alpha": 111.17, "beta": 106.23, "gamma": 98.68}, "sites": [["C", "2i", 0.1517, 0.3213, 0.0024], ["C", "2i", 0.2134, 0.2185, 0.8707], ["C", "2i", 0.305, 0.9974, 0.2304], ["C", "2i", 0.323, 0.1838, 0.3482], ["H", "2i", 0.0209, 0.3446, 0.9513], ["H", "2i", 0.1315, 0.0042, 0.6781], ["H", "2i", 0.1291, 0.2411, 0.0669], ["H", "2i", 0.1905, 0.213, 0.3192], ["H", "2i", 0.24, 0.8545, 0.0073], ["H", "2i", 0.2609, 0.554, 0.213], ["H", "2i", 0.2999, 0.0878, 0.5178], ["H", "2i", 0.2972, 0.5787, 0.0557], ["H", "2i", 0.3743, 0.3169, 0.5894], ["H", "2i", 0.4195, 0.4744, 0.1495], ["H", "2i", 0.4242, 0.2849, 0.3429], ["H", "2i", 0.5137, 0.1912, 0.5501], ["P", "2i", 0.1378, 0.7065, 0.4818], ["P", "2i", 0.213, 0.565, 0.7296], ["O", "2i", 0.0763, 0.3625, 0.6294], ["O", "2i", 0.0879, 0.0663, 0.7683], ["O", "2i", 0.1227, 0.6707, 0.6323], ["O", "2i", 0.1916, 0.9067, 0.5411], ["O", "2i", 0.1962, 0.6451, 0.8888], ["O", "2i", 0.2455, 0.5988, 0.4031], ["O", "2i", 0.2543, 0.9817, 0.0829], ["O", "2i", 0.3333, 0.8769, 0.2694], ["O", "2i", 0.3602, 0.2741, 0.8624], ["O", "2i", 0.3941, 0.5501, 0.7166], ["N", "2i", 0.2908, 0.4942, 0.1115], ["N", "2i", 0.3799, 0.1947, 0.5113]], "relaxed_in": "r²SCAN+rVV10", "starting_structure": "a measured one from the Crystallography Open Database"}, "ground_state": {"method": "r²SCAN+rVV10", "program": "dft", "energy_above_hull_meV_per_atom": 91, "magnetic_order": "none"}, "notes_on_the_results": {"notes": ["Every transition is moved up by 1.39 eV, which makes the least direct gap 7.03 eV, as in HSE06. That is also its band gap, to within 0.02 eV.", "The transition across r²SCAN+rVV10's least direct gap, at Γ, is weak: its Kane energy 2|p|²/m is 0.03 eV, as a mean over polarisations. The first transition at that point whose mean Kane energy is 1 eV or more lies 1.41 eV higher.", "Direct absorption that is under 1 per μm, but can still matter in a thick piece, begins at the least direct gap of 7.03 eV.", "Some polarisation reaches 1 per μm at 7.08 eV, and at 7.51 eV all of them do, a spread of 0.43 eV. The first polarisation lies at 22° from a and the last at 56° from b, 85° apart. In between, the strongest absorption falls back to 0.36 per μm, at 7.16 eV.", "Up to 14 eV, the mean ε₂, smoothed by 0.1 eV, has peaks of 2.1 at 8.5 eV and 2.4 at 11.5 eV."]}, "run_times": {"this_property": ["HSE06 single point with band energies (60 atoms, 12 k-points, bands at 6 k-points): 32 s on 16 vCPUs (AMD EPYC).", "r²SCAN+rVV10 single point with independent-particle optics (60 atoms, 36 k-points, 253 bands, k·p interpolation between the k-points): 53 s on 16 vCPUs (Intel Xeon).", "r²SCAN+rVV10 single point with independent-particle optics (60 atoms, 36 k-points, 1 k-point for the optics, 101 empty bands): 43 s on 16 vCPUs (Intel Xeon).", "Together these used 34 vCPU-minutes."]}}